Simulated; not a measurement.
{"formula": "Au8Zn2Al", "space_group": "C2/m", "property": "plasma frequency and Fermi velocity", "method": {"name": "r²SCAN", "program": "The DFT code and BoltzTraP2 26.3.1", "known_error": "In our tests on 28 metals, its plasma frequencies missed the measured ones by 13% in the median and were mostly too high, most of all in the magnets Fe and FeSn, at 1.7 and 2.6 times the measured."}, "notes": ["BoltzTraP2 interpolated the bands from 2342 irreducible k-points. The sums over the Fermi surface are at 300 K, without spin–orbit coupling. The plasma frequency is Drude's, unscreened. All electrons are taken to have one mean free path λ, which isn't calculated. Correlations that make electrons heavier are left out."], "structure": {"cell": {"a": 14.645, "b": 4.29, "c": 6.473, "beta": 113.69}, "sites": [["Au", "4i", 0.1174, 0, 0.428], ["Au", "4i", 0.1564, 0, 0.9038], ["Au", "4i", 0.3213, 0, 0.7763], ["Au", "4i", 0.4832, 0, 0.249], ["Zn", "4i", 0.309, 0, 0.3235], ["Al", "2a", 0, 0, 0]], "relaxed_in": "r²SCAN", "starting_structure": "a calculated one from the Alexandria database"}, "values": {"plasma_frequency_eV": 6.6, "rms_fermi_velocity_1e5_m_per_s": 10.1, "resistivity_times_mean_free_path_1e-16_ohm_m2": 12.2, "lowest_plasma_frequency_eV": 5.97, "highest_plasma_frequency_eV": 7.17, "resistivity_times_mean_free_path_along_best_axis_1e-16_ohm_m2": 10.7, "resistivity_times_mean_free_path_along_worst_axis_1e-16_ohm_m2": 14.4}, "ground_state": {"method": "r²SCAN", "program": "dft", "energy_above_hull_meV_per_atom": 15, "magnetic_order": "none"}, "notes_on_the_results": {"notes": ["The plasma frequency is 7.17 eV along b, 6.60 normal to the ab plane and 5.97 along a, with a root mean square of 6.60. On their own k-mesh, these sums have 0.27 states per eV and atom at the Fermi level.", "The resistivity times λ is 10.7 × 10⁻¹⁶ Ω m² along b, 12.0 at 10° from the normal to the ab plane and 14.4 at 10° from a, with a harmonic mean of 12.2."]}, "run_times": {"this_property": ["r²SCAN single point with band energies, 9 runs (11 atoms, 243 k-points): from 11 s (bands at 121 k-points) to 31 s (bands at 780 k-points) on 16 vCPUs (AMD EPYC), summing to 3.6 min.", "BoltzTraP2, band interpolation and Boltzmann transport, 4 runs (11 atoms): from 12 s (5 bands, 121 irreducible k-points) to 30 s (6 bands, 2,342 irreducible k-points) on 4 vCPUs (Intel Xeon), summing to 79 s.", "Together these used 63 vCPU-minutes."]}}